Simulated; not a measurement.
{"formula": "Pt7InP2", "space_group": "I4/mmm", "property": "Bader charges", "method": {"name": "r²SCAN, with Bader's analysis of the density", "program": "our DFT code", "known_error": "In our tests on over 100 crystals, our DFT code's and VASP's mean charges of an element differed by 0.01 e in the median, and by about 0.3 e at most, in perchlorates, where our DFT code's match a calculation with all the electrons."}, "notes": ["Sites are numbered by element in the order of the structure's list, and are given only where an element's atoms differ by 0.05 e or more.", "A Bader charge is not an oxidation state: in a salt it's usually smaller, and in an alloy it also counts how the atoms share the space.", "Our own script averages the atoms' charges, and gives any maximum of the density on a bond between two like atoms of a non-metal or metalloid to those atoms.", "Electrons between the atoms, as in an electride, count as an atom's unless the density has a maximum there.", "The values leave out spin–orbit coupling."], "structure": {"cell": {"a": 3.954, "c": 20.078}, "sites": [["Pt", "2a", 0, 0, 0], ["Pt", "4d", 0, 0.5, 0.25], ["Pt", "8g", 0, 0.5, 0.1058], ["In", "2b", 0, 0, 0.5], ["P", "4e", 0, 0, 0.1731]], "relaxed_in": "r²SCAN", "starting_structure": "a calculated one from the Alexandria database"}, "values": {"mean_charges_e": {"Pt": -0.26, "In": 1.15, "P": 0.34}, "charges_of_unlike_sites_e": {"Pt1": -0.51, "Pt2": -0.11, "Pt3": -0.28}, "mean_basin_volumes_Å3": {"Pt": 17.4, "In": 13.0, "P": 11.0}}, "ground_state": {"method": "r²SCAN", "program": "our DFT code", "energy_above_hull_meV_per_atom": 59, "magnetic_order": "none"}, "run_times": {"this_property": ["Our DFT code, r²SCAN single point with Bader charges (10 atoms, 675 k-points): 35 s on 4 vCPUs (AMD EPYC)."]}}